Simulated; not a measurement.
{"formula": "ZnIn8Bi2", "space_group": "Immm", "property": "plasma frequency and Fermi velocity", "method": {"name": "r²SCAN", "program": "The DFT code and BoltzTraP2 26.3.1", "known_error": "In our tests on 28 metals, its plasma frequencies missed the measured ones by 13% in the median and were mostly too high, most of all in the magnets Fe and FeSn, at 1.7 and 2.6 times the measured."}, "notes": ["BoltzTraP2 interpolated the bands from 6336 irreducible k-points. The sums over the Fermi surface are at 300 K, without spin–orbit coupling. The plasma frequency is Drude's, unscreened. All electrons are taken to have one mean free path λ, which isn't calculated. Correlations that make electrons heavier are left out."], "caution": "The crystal's structure or ground state is in some doubt; see the notes after the results.", "values": {"plasma_frequency_eV": 5.58, "rms_fermi_velocity_1e5_m_per_s": 8.54, "resistivity_times_mean_free_path_1e-16_ohm_m2": 14.3, "lowest_plasma_frequency_eV": 5.29, "highest_plasma_frequency_eV": 5.83, "resistivity_times_mean_free_path_along_best_axis_1e-16_ohm_m2": 13.2, "resistivity_times_mean_free_path_along_worst_axis_1e-16_ohm_m2": 15.9}, "structure": {"cell": {"a": 4.418, "b": 8.311, "c": 16.443}, "sites": [["Zn", "2a", 0, 0, 0], ["In", "4h", 0, 0.1825, 0.5], ["In", "4j", 0.5, 0, 0.1147], ["In", "8l", 0, 0.2983, 0.1356], ["Bi", "4i", 0, 0, 0.258]], "relaxed_in": "r²SCAN", "starting_structure": "a calculated one from the Alexandria database"}, "ground_state": {"method": "r²SCAN", "program": "dft", "energy_above_hull_meV_per_atom": 75, "magnetic_order": "none"}, "notes_on_the_results": {"notes": ["The plasma frequency is 5.83 eV along a, 5.60 along c and 5.29 along b, with a root mean square of 5.58. On their own k-mesh, these sums have 0.45 states per eV and atom at the Fermi level.", "The resistivity times λ is 13.2 × 10⁻¹⁶ Ω m² along a, 13.9 along c and 15.9 along b, with a harmonic mean of 14.3.", "The remaining notes are on the crystal's structure and ground state.", "The crystal's relaxation moved far from the starting structure."]}, "run_times": {"this_property": ["r²SCAN single point with band energies, 14 runs (11 atoms, 160 k-points): from 8 s (bands at 60 k-points) to 2.8 min (bands at 2,112 k-points) on 16 vCPUs, summing to 13 min.", "BoltzTraP2, band interpolation and Boltzmann transport, 5 runs (11 atoms, 8 bands): from 8 s (60 irreducible k-points) to 33 s (2,349 irreducible k-points) on 4 vCPUs (AMD EPYC), summing to 74 s.", "BoltzTraP2, band interpolation and Boltzmann transport (11 atoms, 8 bands, 6,336 irreducible k-points): 2.6 min on 32 vCPUs (AMD EPYC).", "Together these used 5.0 vCPU-hours."]}}